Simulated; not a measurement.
{"material": "amorphous SiO₂/largely crystalline HfO₂ with an oxide layer of B, at 10.9×10¹⁴ cations/cm²", "family": "thinner and thicker dipole layers between amorphous silica and largely crystalline hafnia", "design": {"dopant": "B", "codopant": null, "share": 50, "cations": 12}, "added_cations_1e14_per_cm2": {"B": 10.88}, "method": "Learned potentials made this structure. NEP89 quenched the two films, and PET-MAD relaxed them, and then, with every mass set to 25 u, melted the middle of the stack at 5000 K, held it at 3200 K for 4.5 ps, cooled it to 1400 K in 9 ps and then to 100 K, and relaxed it. r²SCAN at 500 eV (PAW, Γ point, dipole correction) then relaxed it for up to 12 steps, towards 0.12 eV/Å. Atoms tagged 0 stayed where the potentials put them, and those tagged 2 moved as one body. The undoped stacks' and crystalline oxides' values were calculated beforehand in the DFT code, with the same PAW files. A threshold shift is the vacuum step of a blank, which is the same stack with a layer of HfO₂, less this stack's. The blank's layer has as many cations as this one. What HSE06 adds to the blank is taken from a blank with eight. No cell was tested for whether bonds still join the silica to the hafnia.", "check_against_measurements": "At this dose the method failed its check. With La, Al and Y, mean shifts from the blank were 0.37 V off, where predicting no shift gives 0.29, though the three came out in the measured order. From the stack with no layer, which wasn't the check's zero, they were 0.20 V off. The measured values were interpolated or scaled from other doses, and the other elements and quantities are unchecked at this one. No measured shift was compared for B.", "limits": "There is no silicon channel, gate metal or fixed charge, and the layer was put at the interface by hand. The potentials have no explicit long-range electrostatics. PET-MAD's energies favour large dipoles more than r²SCAN's do, so it probably exaggerates differences between layers. The slab's free faces can set its gap. The melt's height is fixed by an assumed volume for each oxide, which the added thickness mostly repeats.", "note": "This is one small glass. Its step scatters from glass to glass by 0.6 to 1.2 V, depending on the layer, so only the mean of many is a prediction. A state's shares are as the DFT code divides it among the atoms, and another division would give other shares.", "zero_of_the_shifts": "The blank only adds HfO₂ to HfO₂, which should shift nothing, yet its vacuum step lies 0.41 ± 0.05 V from that of the stack with no layer, for an unknown cause. So the zero of these shifts is unsure by about that much, and those from the blank were mostly more negative than the measured ones. This layer's mean shift is negative from the blank and positive from the stack with no layer, so the calculation doesn't show which way it moves a threshold.", "threshold_shift_of_all_cells_V": {"mean": -0.184, "standard_error": 0.105, "cells": 127, "mean_from_the_stack_with_no_layer": 0.22}, "r2SCAN": {"vacuum_step_hafnia_less_silica_eV": -1.218, "slab_gap_eV": 4.124, "highest_filled_state_shares": {"Si": 0.0, "O": 0.93, "Hf": 0.06, "B": 0.01}, "lowest_empty_state_shares": {"Si": 0.0, "O": 0.39, "Hf": 0.6, "B": 0.01}, "threshold_shift_V": -0.604, "largest_force_left_eV_per_angstrom": 0.087, "dopants": {"B": {"effective_coordination_number": 2.95, "oxygen_bond_angstrom": 1.375, "share_of_its_oxygens_on_Si": 0.27, "share_of_its_oxygens_on_Hf": 0.67}}, "Si_O_Si_bridges": 42, "oxygens_on_one_Si": 12, "O_O_bonds": 0}, "structure_from_the_learned_potentials": {"cell_angstrom": [10.5, 10.5, 30.0], "elements": "Si Si Si O O O O O Si O O O O O O O O O Si O Si O O O Si O O O O O Si O Si O O Si Si O Si Si Si O O O Si O O O Si O O Si O Si Si O O O O O O O O Si O O O Si Si O Si Si Hf O O Hf Hf O Hf O O O O O O Hf O Hf O Hf Hf O O Hf Hf O O O O Hf O O Hf O O O O Hf Hf Hf O Hf O O O O O Hf O O O O O Hf O Hf Hf O Hf O O O Hf O Hf O O O O O Hf O O O O O O O O B O O O B B B O B O B O O O O B B B O O O B B B O", "tags": "101000110010010110110100101010110101100011110110011011010001100101011000122122212221121222221212122211121121112211112121112121221111222221211121111111111111111111111111111111", "positions_angstrom": [[4.168, 6.765, 14.644], [5.356, 6.507, 6.081], [5.568, 1.549, 9.386], [4.18, 5.397, 5.92], [1.628, 4.806, 5.848], [1.114, 8.47, 8.015], [4.938, 2.322, 10.654], [4.437, 3.841, 12.74], [8.049, 5.33, 6.293], [6.78, 2.412, 8.746], [9.801, 1.039, 13.528], [6.089, 2.103, 6.229], [2.906, 4.525, 8.144], [3.148, 1.527, 12.451], [0.042, 10.028, 6.216], [8.849, 2.914, 11.775], [3.381, 5.436, 15.273], [6.75, 5.894, 5.488], [2.907, 5.608, 9.381], [3.888, 9.89, 11.01], [1.043, 8.726, 6.423], [5.487, 8.055, 9.994], [2.514, 9.02, 5.864], [9.442, 9.755, 8.549], [0.594, 1.643, 9.752], [4.476, 9.098, 7.767], [4.568, 6.399, 13.088], [7.927, 3.803, 6.801], [1.734, 9.81, 12.417], [8.487, 1.21, 6.998], [9.698, 4.011, 10.896], [2.03, 1.043, 10.182], [0.017, 8.71, 9.173], [10.25, 5.119, 11.952], [3.513, 2.834, 6.207], [9.978, 10.492, 14.756], [9.149, 1.324, 12.05], [0.571, 7.324, 5.762], [4.574, 1.642, 6.58], [4.758, 7.742, 8.601], [4.535, 2.338, 12.223], [10.047, 0.897, 10.77], [6.118, 0.109, 9.872], [5.661, 1.598, 13.089], [0.358, 5.767, 6.201], [0.408, 3.211, 10.129], [0.853, 9.078, 10.461], [5.62, 6.753, 7.664], [9.351, 6.058, 8.727], [1.5, 5.872, 10.162], [8.917, 4.862, 9.754], [4.083, 9.208, 6.186], [3.974, 5.278, 10.589], [1.09, 5.99, 11.74], [9.804, 0.37, 7.42], [9.639, 7.401, 9.555], [4.896, 7.964, 5.462], [0.142, 5.61, 7.822], [4.504, 1.344, 8.185], [7.894, 0.326, 12.011], [2.266, 5.297, 12.585], [0.369, 1.413, 8.125], [4.37, 0.25, 5.762], [3.846, 5.241, 12.221], [9.456, 5.36, 5.466], [0.935, 7.528, 12.259], [3.315, 7.041, 8.767], [2.657, 0.318, 11.499], [5.431, 9.463, 10.781], [8.207, 6.273, 7.613], [3.06, 4.377, 6.521], [7.349, 2.369, 7.21], [4.794, 2.676, 20.288], [9.904, 5.231, 24.482], [6.407, 8.038, 24.537], [6.77, 7.552, 16.901], [1.158, 9.189, 24.106], [9.906, 10.481, 24.483], [8.155, 3.938, 24.111], [6.23, 7.11, 20.918], [1.156, 7.719, 22.716], [1.154, 5.194, 22.524], [2.905, 5.231, 24.478], [0.888, 7.236, 19.238], [3.084, 1.694, 20.841], [2.906, 1.355, 23.008], [0.767, 3.653, 16.726], [8.158, 9.188, 24.111], [6.403, 2.788, 24.538], [6.405, 1.352, 23.013], [1.155, 3.939, 24.106], [8.153, 2.467, 22.724], [8.797, 0.685, 19.544], [2.907, 6.605, 23.008], [8.23, 2.952, 19.885], [4.664, 10.444, 22.525], [7.725, 5.005, 19.714], [2.907, 8.041, 24.533], [4.661, 5.195, 22.526], [4.656, 3.938, 24.108], [2.257, 4.376, 19.467], [3.02, 9.078, 20.355], [1.047, 8.693, 20.562], [8.156, 7.718, 22.722], [5.161, 4.002, 15.897], [6.62, 2.136, 20.877], [8.155, 5.192, 22.528], [1.998, 8.804, 15.956], [10.213, 7.166, 17.625], [10.358, 0.611, 18.049], [4.658, 7.719, 22.72], [9.904, 1.352, 23.01], [2.772, 6.188, 20.86], [0.152, 9.173, 17.519], [3.282, 9.697, 17.475], [9.944, 3.534, 20.686], [8.155, 10.442, 22.528], [3.036, 0.509, 19.158], [6.405, 5.229, 24.485], [9.485, 9.089, 20.519], [7.162, 1.39, 16.946], [1.652, 1.63, 17.601], [1.154, 10.444, 22.524], [8.095, 7.305, 20.37], [9.909, 8.04, 24.534], [5.079, 8.865, 20.415], [4.659, 9.189, 24.108], [1.154, 2.468, 22.717], [0.646, 5.078, 20.344], [4.956, 0.169, 19.738], [1.039, 0.012, 19.582], [9.886, 6.574, 21.001], [6.407, 6.602, 23.012], [4.656, 2.469, 22.718], [9.905, 6.604, 23.01], [6.406, 10.479, 24.487], [2.907, 10.481, 24.476], [7.244, 9.313, 20.17], [2.904, 2.791, 24.532], [6.548, 3.446, 18.507], [5.407, 2.313, 16.873], [6.488, 5.78, 17.794], [9.906, 2.79, 24.535], [4.96, 8.165, 18.425], [8.624, 7.205, 15.886], [4.506, 4.605, 20.056], [5.475, 7.212, 15.488], [6.167, 9.275, 12.205], [0.385, 7.481, 15.602], [5.778, 0.875, 14.264], [3.142, 8.026, 14.604], [8.434, 7.473, 18.424], [9.138, 0.46, 16.142], [3.247, 5.112, 20.115], [6.84, 4.824, 18.647], [10.31, 3.81, 17.703], [9.569, 2.731, 18.142], [6.99, 10.19, 12.796], [6.808, 10.445, 14.154], [7.734, 0.236, 16.586], [3.034, 3.171, 16.27], [9.408, 8.983, 14.396], [7.281, 9.5, 16.803], [2.894, 7.452, 17.29], [3.736, 8.372, 17.785], [8.456, 9.964, 20.154], [1.846, 2.82, 16.866], [5.032, 1.077, 15.351], [1.004, 10.413, 15.243], [10.21, 5.074, 18.26], [3.838, 4.269, 15.787], [9.59, 7.885, 15.199], [1.152, 8.77, 11.747], [4.178, 2.11, 18.431]]}, "structure_after_r2SCAN": {"cell_angstrom": [10.5, 10.5, 30.0], "elements": "Si Si Si O O O O O Si O O O O O O O O O Si O Si O O O Si O O O O O Si O Si O O Si Si O Si Si Si O O O Si O O O Si O O Si O Si Si O O O O O O O O Si O O O Si Si O Si Si Hf O O Hf Hf O Hf O O O O O O Hf O Hf O Hf Hf O O Hf Hf O O O O Hf O O Hf O O O O Hf Hf Hf O Hf O O O O O Hf O O O O O Hf O Hf Hf O Hf O O O Hf O Hf O O O O O Hf O O O O O O O O B O O O B B B O B O B O O O O B B B O O O B B B O", "tags": "101000110010010110110100101010110101100011110110011011010001100101011000122122212221121222221212122211121121112211112121112121221111222221211121111111111111111111111111111111", "positions_angstrom": [[4.68, 7.097, 14.418], [5.356, 6.507, 6.081], [5.565, 1.565, 9.383], [4.18, 5.397, 5.92], [1.628, 4.806, 5.848], [1.114, 8.47, 8.015], [4.917, 2.369, 10.618], [4.5, 3.911, 12.729], [8.049, 5.33, 6.293], [6.78, 2.412, 8.746], [10.06, 1.298, 13.39], [6.089, 2.103, 6.229], [2.906, 4.525, 8.144], [3.218, 1.566, 12.465], [0.042, 10.028, 6.216], [8.875, 2.965, 11.701], [3.908, 5.829, 15.166], [6.75, 5.894, 5.488], [2.936, 5.602, 9.378], [3.937, 9.912, 11.042], [1.043, 8.726, 6.423], [5.491, 8.075, 9.988], [2.514, 9.02, 5.864], [9.442, 9.755, 8.549], [0.654, 1.68, 9.724], [4.476, 9.098, 7.767], [4.854, 6.53, 12.87], [7.927, 3.803, 6.801], [1.76, 9.856, 12.391], [8.487, 1.21, 6.998], [9.784, 4.051, 10.892], [2.086, 1.082, 10.183], [0.017, 8.71, 9.173], [10.386, 5.102, 11.981], [3.513, 2.834, 6.207], [10.445, 10.81, 14.607], [9.245, 1.401, 11.985], [0.571, 7.324, 5.762], [4.574, 1.642, 6.58], [4.758, 7.742, 8.601], [4.588, 2.403, 12.202], [10.082, 0.936, 10.69], [6.139, 0.141, 9.882], [5.768, 1.65, 12.983], [0.358, 5.767, 6.201], [0.488, 3.25, 10.111], [0.859, 9.109, 10.445], [5.62, 6.753, 7.664], [9.351, 6.058, 8.727], [1.549, 5.882, 10.182], [8.959, 4.887, 9.779], [4.083, 9.208, 6.186], [4.038, 5.275, 10.545], [1.184, 6.036, 11.764], [9.804, 0.37, 7.42], [9.645, 7.402, 9.551], [4.896, 7.964, 5.462], [0.142, 5.61, 7.822], [4.504, 1.344, 8.185], [8.043, 0.348, 12.026], [2.433, 5.49, 12.614], [0.369, 1.413, 8.125], [4.37, 0.25, 5.762], [3.992, 5.34, 12.181], [9.456, 5.36, 5.466], [0.943, 7.574, 12.246], [3.315, 7.041, 8.767], [2.717, 0.363, 11.503], [5.475, 9.479, 10.784], [8.207, 6.273, 7.613], [3.06, 4.377, 6.521], [7.349, 2.369, 7.21], [5.392, 3.07, 20.111], [10.52, 5.618, 24.252], [7.024, 8.425, 24.308], [7.327, 7.887, 16.63], [1.774, 9.576, 23.877], [10.522, 10.868, 24.254], [8.771, 4.326, 23.882], [6.841, 7.498, 20.681], [1.772, 8.106, 22.486], [1.77, 5.582, 22.294], [3.521, 5.619, 24.248], [1.491, 7.662, 19.039], [3.675, 2.085, 20.633], [3.522, 1.743, 22.778], [1.367, 4.05, 16.489], [8.774, 9.575, 23.881], [7.019, 3.176, 24.309], [7.021, 1.739, 22.783], [1.771, 4.326, 23.876], [8.77, 2.855, 22.495], [9.394, 1.072, 19.303], [3.523, 6.992, 22.778], [8.842, 3.345, 19.658], [5.28, 10.832, 22.296], [8.339, 5.407, 19.478], [3.523, 8.429, 24.304], [5.277, 5.583, 22.296], [5.272, 4.326, 23.879], [2.867, 4.824, 19.19], [3.624, 9.486, 20.14], [1.658, 9.112, 20.361], [8.773, 8.105, 22.492], [5.751, 4.392, 15.636], [7.231, 2.532, 20.651], [8.771, 5.579, 22.298], [2.553, 9.232, 15.73], [10.827, 7.545, 17.426], [10.972, 1.0, 17.829], [5.274, 8.107, 22.49], [10.52, 1.74, 22.781], [3.4, 6.593, 20.633], [0.799, 9.561, 17.282], [3.835, 10.094, 17.268], [10.56, 3.922, 20.448], [8.771, 10.83, 22.299], [3.634, 0.916, 18.942], [7.021, 5.616, 24.255], [10.092, 9.49, 20.294], [7.657, 1.736, 16.721], [2.241, 2.034, 17.394], [1.77, 10.832, 22.294], [8.702, 7.686, 20.127], [10.525, 8.428, 24.304], [5.681, 9.25, 20.159], [5.276, 9.576, 23.879], [1.77, 2.855, 22.487], [1.268, 5.48, 20.128], [5.559, 0.563, 19.496], [1.63, 0.414, 19.361], [10.482, 6.945, 20.77], [7.023, 6.99, 22.782], [5.272, 2.857, 22.489], [10.521, 6.991, 22.78], [7.022, 10.866, 24.257], [3.523, 10.869, 24.247], [7.844, 9.71, 19.938], [3.52, 3.178, 24.302], [7.157, 3.842, 18.283], [5.946, 2.738, 16.701], [7.051, 6.169, 17.585], [10.522, 3.178, 24.306], [5.501, 8.535, 18.186], [9.194, 7.488, 15.676], [5.114, 4.994, 19.835], [6.062, 7.522, 15.164], [6.281, 9.307, 12.17], [0.961, 7.846, 15.4], [5.976, 1.03, 14.205], [3.711, 8.408, 14.39], [9.038, 7.866, 18.191], [9.65, 0.775, 16.009], [3.862, 5.526, 19.866], [7.442, 5.217, 18.429], [10.914, 4.208, 17.47], [10.166, 3.133, 17.901], [7.099, 10.225, 12.765], [6.906, 10.514, 14.107], [8.247, 0.576, 16.438], [3.65, 3.564, 16.117], [9.907, 9.303, 14.245], [7.811, 9.833, 16.646], [3.412, 7.859, 17.063], [4.276, 8.761, 17.561], [9.057, 10.352, 19.92], [2.439, 3.221, 16.664], [5.373, 1.414, 15.328], [1.491, 10.834, 15.031], [10.833, 5.466, 18.043], [4.42, 4.66, 15.608], [10.151, 8.195, 15.011], [1.168, 8.812, 11.726], [4.747, 2.536, 18.263]]}, "run_times": ["melt and quench of 2 cells with the learned potential PET-MAD, 64 runs (174 atoms): 2,327 to 4,877 s each on 4 vCPUs (AMD EPYC, Intel Xeon).", "r²SCAN relaxation, 128 runs (174 atoms): 106 to 581 s each on 16 vCPUs (AMD EPYC, Intel Xeon).", "HSE06 single point, 4 runs (174 atoms): 406 to 969 s each on 16 vCPUs (AMD EPYC, Intel Xeon)."]}